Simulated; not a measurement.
{"formula": "CH6CdI3N3", "space_group": "P2_1/c", "property": "point defect", "of": {"defect": "N vacancy", "site_is_one_of": [["N", "4e", 0.1974, 0.7928, 0.5219], ["N", "4e", 0.3451, 0.6538, 0.6555], ["N", "4e", 0.4714, 0.687, 0.5732]]}, "method": {"name": "r²SCAN+rVV10 supercell at one k-point, searched from several starting structures in PBEsol, corrected for its size, and set against HSE06's band edges", "program": "VASP 6.6.1, with our DFT code for the band edges and the permittivity, and pydefect 0.10.1 for the correction", "known_error": "Seven anion vacancies' levels were 0.6 eV from measured ones on average; formation energies were 0.5 eV off for Schottky and Frenkel pairs, nearly all in halides, and a like calculation of neutral oxygen vacancies was 0.8 eV off."}, "notes": ["Charges from +3 to +1 were calculated, in a supercell of 112 atoms whose images lie 11.6 Å apart. There, at one mean-value k-point, away from Γ, VASP relaxed nine defect structures with PBEsol, and then, with r²SCAN+rVV10, the best at each charge that the defect held. A relaxation stops, often at its first step in the second functional, once it is predicted to gain under 4 meV more in the first or 8 meV in the second, and that gain is counted. One that runs out of steps may have up to 50 meV left. The size correction (after Kumagai and Oba) uses a static permittivity of 5.0 to 9.1 by axis.", "Only the nearest neighbours are listed, so longer bonds may be left out.", "The remaining notes are on the crystal's structure and ground state.", "Another structure of this formula may hold other molecules, as an isomer does, and then isn't a form of the same compound.", "The gap in r²SCAN+rVV10 is typically 20 to 30% too narrow, by our tests.", "With spin–orbit coupling a gap in r²SCAN+rVV10 is usually too narrow, so it needn't be nearer the real one than the gap without."], "caution": "Some of these results are doubtful; see the notes after them.", "values": {"stable_charges": null, "transition_levels": null, "formation_energy_with_fermi_level_at_valence_band_top_eV": null, "formation_energy_with_fermi_level_in_mid_gap_eV": null}, "structure": {"cell": {"a": 9.095, "b": 7.204, "c": 17.958, "beta": 120.44}, "sites": [["Cd", "4e", 0.0018, 0.0839, 0.2503], ["C", "4e", 0.3381, 0.7112, 0.5836], ["N", "4e", 0.1974, 0.7928, 0.5219], ["N", "4e", 0.3451, 0.6538, 0.6555], ["N", "4e", 0.4714, 0.687, 0.5732], ["H", "4e", 0.0892, 0.7863, 0.5246], ["H", "4e", 0.1856, 0.6832, 0.9636], ["H", "4e", 0.2446, 0.6716, 0.6641], ["H", "4e", 0.4694, 0.7625, 1.0202], ["H", "4e", 0.4154, 0.1462, 0.8766], ["H", "4e", 0.5439, 0.1082, 0.7942], ["I", "4e", 0.1135, 0.1688, 0.9038], ["I", "4e", 0.1845, 0.164, 0.6909], ["I", "4e", 0.3078, 0.667, 0.8462]], "relaxed_in": "r²SCAN+rVV10", "starting_structure": "a calculated one from the Alexandria database"}, "ground_state": {"method": "r²SCAN+rVV10", "program": "our DFT code", "energy_above_hull_meV_per_atom": 19, "magnetic_order": "none"}, "notes_on_the_results": {"notes": ["The band edges are HSE06's, by our DFT code, 3.7 eV apart. Aligned by the mean electrostatic potential, HSE06's valence-band top lies 0.33 eV below r²SCAN+rVV10's, and its conduction-band bottom 0.29 eV above r²SCAN+rVV10's, whose gap is 3.04 eV with the supercell's settings. These values leave out spin–orbit coupling, which narrows the ground state's gap by 0.26 eV. Unless it is said below, a deep level stays put while those edges move, so its depth changes by that edge's shift.", "The defect's levels aren't settled, since at a charge of +3 a run didn't finish or didn't settle.", "The study goes on without counting those runs of the defect, so none of the numbers below is settled. That leaves no calculated state at a charge of +3, though one there may be stable. It may lie far lower, so any formation energy below may be far too high, and any charge beyond those that were calculated is a guess. As the Fermi level rises through the gap, the defect's charge goes from +1 to 0. (+1/0) lies 2.81 eV above the valence-band top and 0.86 eV below the conduction-band bottom: its electron traps itself on a single Cd (one with 6 I neighbours). That comes from the closed shell's own orbital, counted from the band edge, which avoids the self-interaction that spreads such a carrier. This level moves with that edge, so HSE06's shift is no part of its depth. In our tests an electron that spreads this far over its neighbours came out up to 1 eV deeper than in HSE06, where that charge often wasn't stable.", "At a charge of +1, one H atom nearby moves 3.5 Å away from the site, and then has 1 N at 1.08 Å. At a charge of 0 the defect has the trapped electron. 50% of its orbital is on one Cd, with 44% in all on six I nearby. The Cd's 6 bonds to I, of 2.98 to 3.09 Å, lengthen by between 0.12 and 0.36 Å.", "Formation energy, not settled: 1.93 eV with the Fermi level in mid-gap (0.10 eV at the valence-band top and 2.91 eV at the conduction-band bottom), with a chemical potential, counted from the element at 0 K, of 0.00 eV for N, in equilibrium with solid CdI₂ from the Materials Project, solid NH₄I from the Materials Project and solid Cd(NH₃)₂I₂ (structure by analogy). By these energies the crystal can't form from H₂, I₂ and N₂ at 1000 K and 1 bar (−0.71 eV for H, −1.06 eV for I and −1.03 eV for N), so, of the growths that its competing phases allow, the one that needs the least of those gases is taken, whether or not it is the best. These energies put the crystal 15 meV per atom above its competing phases of other formulas, which is within the functional's error, so it is taken as level with them, which narrows the chemical potentials' range or fixes them.", "At a charge of 0 the defect can capture a hole from the valence-band top, which frees 2.81 eV. Its luminescence isn't settled, since its levels aren't, so these numbers are only for information. The atoms then move, by 7.2 amu^½ Å in mass-weighted distance, and give 0.79 eV to phonons, so the emission peaks at 2.02 eV. Of that relaxation, 0.18 eV is the correction for the cell's size, mostly for the ions' polarisation beyond it. The motion and its forces are only those within the cell. By the forces that set off that motion, the phonons' mean energy is 52 meV, and so the Huang–Rhys factor is 15. That makes the band 0.48 eV wide at half its height in the cold, and 0.55 eV at 300 K. The two states' parabolas cross 1.3 eV up, which is the classical barrier to capture without light. Any error in HSE06's gap passes into these energies.", "At a charge of +3 at least one starting structure didn't settle, or rearranged the whole cell, and is left out. It didn't settle on every site, so a lower one may have been missed. No run was made at a negative charge, since the search stops where PBEsol shows no level of the defect's own for more electrons, so such a state isn't ruled out.", "The remaining notes are on the crystal's structure and ground state.", "The crystal's relaxation moved far from the starting structure.", "Another structure of this formula, one from the Materials Project in space group Cc, lies 5 meV per atom below the crystal.", "The ground state's band edges weren't searched for again with spin–orbit coupling, so its gap with that may be too wide."]}, "run_times": {"this_property": ["Our DFT code, r²SCAN single point, 2 runs (56 atoms): 21 s (12 k-points) and 32 s (48 k-points) on 16 vCPUs (Intel Xeon).", "Our DFT code, r²SCAN single point with band energies, 3 runs (56 atoms): from 21 s (24 k-points, bands at 4 k-points) to 48 s (12 k-points, bands at 45 k-points) on 16 vCPUs (Intel Xeon), summing to 95 s.", "Our DFT code, HSE06 single point with band energies (56 atoms, 4 k-points, bands at 1 k-point): 3.2 min on 32 vCPUs (Intel Xeon).", "Our DFT code, r²SCAN DFPT Γ-point phonons, permittivity and Born charges with their ground state (56 atoms, 12 k-points, further k-points of its own for the field's response): 9.7 min on 16 vCPUs (Intel Xeon).", "pydefect, finite-size charge corrections, 18 runs: 2 to 6 s each on 4 vCPUs (AMD EPYC), summing to 61 s.", "Its runs, timed or not, include those on the perfect crystal, and any on an element, but not those behind its hull of competing phases."]}}